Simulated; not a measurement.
{"formula": "LaPdAl4", "space_group": "Cmcm", "property": "optical response and colour of a metal", "method": {"name": "r²SCAN", "program": "dft", "known_error": "In our tests on 21 metals, its reflectance near 633 nm missed the measured one by 4 percentage points in the median, but by 19 to 28 in copper, TiN and AuAl₂, and in an earlier test by 38 in VN."}, "notes": ["The spectrum is that of independent particles, without local fields or spin–orbit coupling. The free electrons' damping isn't calculated, but taken as 0.1 eV. The transitions between bands are smeared by 0.1 eV, and their lifetimes, which would smooth peaks and dips, are left out.", "A reflectance is a flat surface's at normal incidence, and the colour is that of its mirror reflection in daylight. They and ε are means over polarisations. The film is free-standing and has that mean ε, and the sunlight is AM1.5G. The sphere is far smaller than the wavelength, and a value for a range is a mean over photon energy.", "r²SCAN misplaces the f levels of La, so the transitions from or to them are unreliable.", "The lowest plasmon is taken as the first energy at which ε₁ rises through zero with an ε₂ under 2, or under 5 if that zero is sharp. The strongest peak of energy loss can lie far higher. Over 8 eV ε₁ often grazes zero, so the plasmon can be many eV wide, and another zero could have counted. Its energy hasn't been tested against measurement."], "structure": {"cell": {"a": 4.286, "b": 16.103, "c": 6.782}, "sites": [["La", "4c", 0, 0.386, 0.25], ["Pd", "4c", 0, 0.7241, 0.25], ["Al", "4a", 0, 0, 0], ["Al", "4c", 0, 0.5744, 0.25], ["Al", "8f", 0, 0.1865, 0.0542]], "relaxed_in": "r²SCAN", "starting_structure": "a calculated one from the Alexandria database"}, "values": {"unscreened_plasma_energy_of_free_electrons_eV": 4.11, "least_unscreened_plasma_energy_over_polarisations_eV": 3.13, "polarisation_of_plasmon_and_onset": "along a", "lowest_plasmon_eV": 14.11, "interband_onset_eV": null, "reflectance_percent": {"450 nm": 59, "550 nm": 60, "633 nm": 61, "650 nm": 61}, "permittivity_at_633_nm": {"ε1": -5.0, "ε2": 24}, "interband_ε2": {"0.5 eV": 79, "0.75 eV": 44, "1 eV": 34, "1.25 eV": 34, "1.5 eV": 28, "2 eV": 23, "3 eV": 14, "5 eV": 7.3}, "plasmonic_quality_−ε1/ε2_at_633_nm": 0.21, "colour_CIELAB": {"L*": 82, "a*": 0, "b*": 1, "C*": 1}, "sunlight_absorbed_by_an_opaque_piece_percent": 37, "daylight_through_a_10_nm_film_percent": 19, "width_of_hyperbolic_range_eV": 0.0, "absorption_of_a_small_sphere_in_water_um2_per_um3": {"400 to 700 nm": 14, "700 to 1350 nm": 4.5}, "mean_interband_ε2_from_800_to_2500_nm": 40}, "ground_state": {"method": "r²SCAN", "program": "dft", "energy_above_hull_meV_per_atom": 39, "magnetic_order": "none"}, "notes_on_the_results": {"notes": ["The free electrons' plasma energy is 4.11 eV (4.9 along a, 3.1 along b and 4.1 along c). The plasmon is given for light polarised along a, where the crystal conducts best. With the transitions between bands, the lowest plasmon lies at 14.11 eV, where that polarisation's ε₁ rises through zero and ε₂, with the free electrons' part, is 0.47.", "For light polarised along a, the ε₂ of the transitions between bands is already over 1 at 0.3 eV, the lowest energy that is looked at, so no onset is given. A clear window, in which it stays under 1 just above the plasmon, is looked for only where the plasmon lies under 5 eV.", "At 633 nm, depending on the polarisation, it reflects 61% along a, 59% along b and 63% along c, a contrast of 4 points.", "The absorption of a small sphere of it in water has no strong, clear peak between 0.5 and 5 eV, but rises to 71 μm² per μm³ by 5 eV. The sphere's plasmon needs ε₁ near −3.5 and a small ε₂.", "From 1.42 eV to 1.78 eV, ε₁ is negative for one polarisation and positive for another, and that is the widest of several such stretches. But to count as hyperbolic it has to be larger in size than ε₂ in both, and no such range is 0.05 eV wide. Within that stretch it comes nearest at 1.60 eV, where ε is −9.4 + 24i along a, 0.85 + 29i along b and 0.92 + 30i along c."]}, "run_times": {"this_property": ["r²SCAN single point with independent-particle optics (12 atoms, 320 k-points, 80-point k-mesh for the optics, 144 bands, k·p interpolation between the k-points): 1.9 min on 4 vCPUs (AMD EPYC)."]}}